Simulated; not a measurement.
{"formula": "CdZnS2", "space_group": "I-42d", "property": "infrared spectrum", "method": {"name": "r²SCAN, from the harmonic vibrations at Γ and the Born charges", "program": "dft", "known_error": "In our tests of r²SCAN on 200 measured infrared and Raman lines of 41 crystals, half of the frequencies were within 1.6% and nine in ten within 7%, soft ones worst, but no intensity was compared with a measurement."}, "notes": ["By symmetry, the optical modes are A1 + 3B1, seen in Raman spectra alone; 3B2 + 6E, seen in both Raman and infrared spectra; and 2A2, seen in neither.", "Only a few kinds of bond are examined in naming a mode's motion, so it may also stretch others.", "The lines are at their harmonic, transverse frequencies. Stability away from Γ wasn't calculated. Intensities are areas, averaged over directions and for a mole of the formula as it's written. A relative one has the largest as 100, and is null where symmetry forbids the line. Brackets give the direction of the field that is absorbed. Only the main shares of the kinetic energy are given.", "The remaining notes are on the crystal's structure and ground state.", "The gap in r²SCAN is typically 20 to 30% too narrow, by our tests."], "structure": {"cell": {"a": 5.661, "c": 11.116}, "sites": [["Cd", "4a", 0, 0, 0], ["Zn", "4b", 0, 0, 0.5], ["S", "8d", 0.2803, 0.25, 0.125]], "relaxed_in": "r²SCAN", "starting_structure": "a calculated one from the Alexandria database"}, "values": {"infrared_active_lines": 9, "strongest_line_cm-1": 250, "its_intensity_km_per_mol": 691, "total_intensity_km_per_mol": 1116, "highest_polar_longitudinal_frequency_cm-1": 331, "lines": [{"frequency_cm-1": 65, "symmetry": "E (⊥ c)", "relative_intensity": 0, "raman_active": true, "kinetic_energy": "Cd 75%"}, {"frequency_cm-1": 77, "symmetry": "B1", "relative_intensity": null, "raman_active": true, "kinetic_energy": "Cd 72%, Zn 20%"}, {"frequency_cm-1": 80, "symmetry": "B2 (∥ c)", "relative_intensity": 0, "raman_active": true, "kinetic_energy": "Zn 47%, Cd 42%"}, {"frequency_cm-1": 101, "symmetry": "E (⊥ c)", "relative_intensity": 0, "raman_active": true, "kinetic_energy": "Zn 64%, Cd 23%"}, {"frequency_cm-1": 165, "symmetry": "E (⊥ c)", "relative_intensity": 1, "raman_active": true, "kinetic_energy": "Zn 62%, Cd 35%"}, {"frequency_cm-1": 183, "symmetry": "B1", "relative_intensity": null, "raman_active": true, "kinetic_energy": "Zn 73%, Cd 25%"}, {"frequency_cm-1": 243, "symmetry": "B2 (∥ c)", "relative_intensity": 49, "raman_active": true, "kinetic_energy": "S 74%, Zn 15%"}, {"frequency_cm-1": 250, "symmetry": "E (⊥ c)", "relative_intensity": 100, "raman_active": true, "kinetic_energy": "S 72%, Zn 18%", "motion": "stretches Zn–S"}, {"frequency_cm-1": 277, "symmetry": "E (⊥ c)", "relative_intensity": 6, "raman_active": true, "kinetic_energy": "S 85%"}, {"frequency_cm-1": 282, "symmetry": "A2", "relative_intensity": null, "raman_active": false, "kinetic_energy": "S 100%"}, {"frequency_cm-1": 288, "symmetry": "A1", "relative_intensity": null, "raman_active": true, "kinetic_energy": "S 100%"}, {"frequency_cm-1": 303, "symmetry": "E (⊥ c)", "relative_intensity": 1, "raman_active": true, "kinetic_energy": "S 87%", "motion": "stretches Zn–S"}, {"frequency_cm-1": 310, "symmetry": "B1", "relative_intensity": null, "raman_active": true, "kinetic_energy": "S 90%", "motion": "stretches Zn–S"}, {"frequency_cm-1": 311, "symmetry": "A2", "relative_intensity": null, "raman_active": false, "kinetic_energy": "S 100%", "motion": "stretches Zn–S"}, {"frequency_cm-1": 316, "symmetry": "B2 (∥ c)", "relative_intensity": 4, "raman_active": true, "kinetic_energy": "S 87%", "motion": "stretches Zn–S"}]}, "ground_state": {"method": "r²SCAN", "program": "dft", "energy_above_hull_meV_per_atom": 8, "magnetic_order": "none"}, "notes_on_the_results": {"notes": ["The Born charges, as means over directions and each element's atoms, are 2.17 for Cd, 2.04 for Zn and −2.10 for S."]}, "run_times": {"this_property": ["r²SCAN DFPT Γ-point phonons, permittivity and Born charges with their ground state (8 atoms, 75 k-points, further k-points of its own for the field's response): 26 s on 16 vCPUs (AMD EPYC)."]}}